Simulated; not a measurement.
{"series": "On fluorinated wurtzite ZnO(10-10), with 11.9 F per nm², M(NMe₂)₃ hands one NMe₂ to one Zn atom, and leaves with one of the surface's halogen atoms", "what_changes": "the central atom M", "about": "These values are gathered from the members' own records, and the series may have further members that aren't given here. A pair of members is compared in the methods that have both. The methods disagree on it if two put it in opposite orders, each by more than any stated margin, and it's otherwise too close to tell if one is within that margin. Signs are counted likewise. A percentage is null where the mean size is within the margin. Agreement between methods doesn't show that they're right.", "quantities": [{"quantity": "the barrier from the lowest earlier minimum on the surface to the saddle, in eV", "methods_and_checks": ["A model of a step in thermal atomic layer etching. Materials and reagents are varied systematically, so this pair needn't be a known or workable etch. A star marks what is bound to the surface. Each gas is the one written molecule, though some would condense or form dimers, as those of Al and Ga do strongly. Plane-wave PAW DFT on slabs in the DFT code, with no zero-point terms. A learned potential proposed the structures, r²SCAN+rVV10 converged them, and any other method is a single point on those. This sort missed our check against the temperatures at which chlorosilanes begin to exchange Cl for F on fluoride powders, which tests only an order. Over 14 cases, the path's highest point over the free reagent in r²SCAN+rVV10 put 16 of 22 like pairs (73%) in the measured order, where the mark was 75% and chance gives 50%. No other reagent or sort of surface was tested. Si(CH₃)₄, which doesn't react, lay above SiCl₄ on 5 of the 5 fluorides that have both values, where the mark was 5 of 6. No single step's measured barrier was found. RPBE has no dispersion term, so can put a state that dispersion binds, as it does a large adsorbed molecule, far too high. The methods' agreement is therefore also counted without it. A search with twice the effort and another seed led DFT to a highest saddle or a product over 0.1 eV lower in 8 of 28 repeated cases (by up to 1.19 eV), and to another sort of outcome in 3. On bare oxides alone, it found a lower one in 4 of 7. "], "members": [{"member": "Al", "note": "F* + Al(NMe₂)₃ → NMe₂* + AlF(NMe₂)₂. NMe₂ is dimethylamide. Al goes to a bridging F that isn't bonded to that Zn atom. In r²SCAN+rVV10 this path's own products lie 0.6 eV above the saddle. In r²SCAN+rVV10 another proposed path, which the kept run didn't follow, has a saddle 0.5 eV lower. It's on the prepared surface, which can rebuild to a lower form. The gap all but closes on the way. HSE06-D3(BJ) is less sure here. Its own record lists a doubt.", "r²SCAN+rVV10": 0.86, "HSE06-D3(BJ)": 1.03, "rev-vdW-DF2": 0.86, "RPBE": 1.14}, {"member": "B", "note": "F* + B(NMe₂)₃ → NMe₂* + BF(NMe₂)₂. NMe₂ is dimethylamide. B goes to a bridging F of the same Zn atom. In r²SCAN+rVV10 this path's own products lie 0.1 eV above the saddle. It's on the prepared surface, which can rebuild to a lower form. The gap all but closes on the way. HSE06-D3(BJ) is less sure here. Its own record lists a doubt.", "r²SCAN+rVV10": 0.91, "HSE06-D3(BJ)": 0.95, "rev-vdW-DF2": 1.13, "RPBE": 1.76}, {"member": "Ga", "note": "F* + Ga(NMe₂)₃ → NMe₂* + GaF(NMe₂)₂. NMe₂ is dimethylamide. Ga goes to a bridging F of the same Zn atom. The Ga–F bond is already made at the path's start, and its forming may have a barrier. In r²SCAN+rVV10 this path's own products lie 0.2 eV above the saddle. It's on the prepared surface, which can rebuild to a lower form. The gap all but closes on the way. Its own record lists a doubt.", "r²SCAN+rVV10": 1.57, "HSE06-D3(BJ)": 1.75, "rev-vdW-DF2": 1.56, "RPBE": 2.1}], "agreement": {"margin": 0.03, "all methods but RPBE": {"on_each_member's_sign": {"agree": 3, "disagree": 0}, "on_each_pair's_order": {"agree": 2, "disagree": 1}}, "all methods": {"on_each_member's_sign": {"agree": 3, "disagree": 0}, "on_each_pair's_order": {"agree": 2, "disagree": 1}}, "HSE06-D3(BJ) against r²SCAN+rVV10": {"on_each_member's_sign": {"agree": 3, "disagree": 0}, "on_each_pair's_order": {"agree": 2, "disagree": 1}, "mean_difference": 0.13, "mean_absolute_difference_as_percent_of_the_mean_size": 11.7, "mean_absolute_difference_in_changes_between_members_as_percent_of_their_mean_size": 19.7}, "rev-vdW-DF2 against r²SCAN+rVV10": {"on_each_member's_sign": {"agree": 3, "disagree": 0}, "on_each_pair's_order": {"agree": 3, "disagree": 0}, "mean_difference": 0.07, "mean_absolute_difference_as_percent_of_the_mean_size": 6.9, "mean_absolute_difference_in_changes_between_members_as_percent_of_their_mean_size": 32.4}, "RPBE against r²SCAN+rVV10": {"on_each_member's_sign": {"agree": 3, "disagree": 0}, "on_each_pair's_order": {"agree": 3, "disagree": 0}, "mean_difference": 0.553, "mean_absolute_difference_as_percent_of_the_mean_size": 49.7, "mean_absolute_difference_in_changes_between_members_as_percent_of_their_mean_size": 80.3}}}, {"quantity": "the saddle's energy from the gas, in eV", "methods_and_checks": ["A model of a step in thermal atomic layer etching. Materials and reagents are varied systematically, so this pair needn't be a known or workable etch. A star marks what is bound to the surface. Each gas is the one written molecule, though some would condense or form dimers, as those of Al and Ga do strongly. Plane-wave PAW DFT on slabs in the DFT code, with no zero-point terms. A learned potential proposed the structures, r²SCAN+rVV10 converged them, and any other method is a single point on those. This sort missed our check against the temperatures at which chlorosilanes begin to exchange Cl for F on fluoride powders, which tests only an order. Over 14 cases, the path's highest point over the free reagent in r²SCAN+rVV10 put 16 of 22 like pairs (73%) in the measured order, where the mark was 75% and chance gives 50%. No other reagent or sort of surface was tested. Si(CH₃)₄, which doesn't react, lay above SiCl₄ on 5 of the 5 fluorides that have both values, where the mark was 5 of 6. No single step's measured barrier was found. RPBE has no dispersion term, so can put a state that dispersion binds, as it does a large adsorbed molecule, far too high. The methods' agreement is therefore also counted without it. A search with twice the effort and another seed led DFT to a highest saddle or a product over 0.1 eV lower in 8 of 28 repeated cases (by up to 1.19 eV), and to another sort of outcome in 3. On bare oxides alone, it found a lower one in 4 of 7. "], "members": [{"member": "Al", "note": "F* + Al(NMe₂)₃ → NMe₂* + AlF(NMe₂)₂. NMe₂ is dimethylamide. Al goes to a bridging F that isn't bonded to that Zn atom. In r²SCAN+rVV10 this path's own products lie 0.6 eV above the saddle. In r²SCAN+rVV10 another proposed path, which the kept run didn't follow, has a saddle 0.5 eV lower. It's on the prepared surface, which can rebuild to a lower form. The gap all but closes on the way. HSE06-D3(BJ) is less sure here. Its own record lists a doubt.", "r²SCAN+rVV10": -1.68, "HSE06-D3(BJ)": -1.12, "rev-vdW-DF2": -1.5, "RPBE": 0.29}, {"member": "B", "note": "F* + B(NMe₂)₃ → NMe₂* + BF(NMe₂)₂. NMe₂ is dimethylamide. B goes to a bridging F of the same Zn atom. In r²SCAN+rVV10 this path's own products lie 0.1 eV above the saddle. It's on the prepared surface, which can rebuild to a lower form. The gap all but closes on the way. Its own record lists a doubt.", "r²SCAN+rVV10": -0.04, "HSE06-D3(BJ)": 0.32, "rev-vdW-DF2": 0.21, "RPBE": 2.01}, {"member": "Ga", "note": "F* + Ga(NMe₂)₃ → NMe₂* + GaF(NMe₂)₂. NMe₂ is dimethylamide. Ga goes to a bridging F of the same Zn atom. The Ga–F bond is already made at the path's start, and its forming may have a barrier. In r²SCAN+rVV10 this path's own products lie 0.2 eV above the saddle. It's on the prepared surface, which can rebuild to a lower form. The gap all but closes on the way. Its own record lists a doubt.", "r²SCAN+rVV10": -0.91, "HSE06-D3(BJ)": -0.4, "rev-vdW-DF2": -0.4, "RPBE": 2.04}], "agreement": {"margin": 0.03, "all methods but RPBE": {"on_each_member's_sign": {"agree": 2, "disagree": 1}, "on_each_pair's_order": {"agree": 3, "disagree": 0}}, "all methods": {"on_each_member's_sign": {"agree": 0, "disagree": 3}, "on_each_pair's_order": {"agree": 2, "disagree": 0, "too_close_to_tell": 1}}, "HSE06-D3(BJ) against r²SCAN+rVV10": {"on_each_member's_sign": {"agree": 2, "disagree": 1}, "on_each_pair's_order": {"agree": 3, "disagree": 0}, "mean_difference": 0.477, "mean_absolute_difference_as_percent_of_the_mean_size": 54.4, "mean_absolute_difference_in_changes_between_members_as_percent_of_their_mean_size": 12.2}, "rev-vdW-DF2 against r²SCAN+rVV10": {"on_each_member's_sign": {"agree": 2, "disagree": 1}, "on_each_pair's_order": {"agree": 3, "disagree": 0}, "mean_difference": 0.313, "mean_absolute_difference_as_percent_of_the_mean_size": 35.7, "mean_absolute_difference_in_changes_between_members_as_percent_of_their_mean_size": 20.1}, "RPBE against r²SCAN+rVV10": {"on_each_member's_sign": {"agree": 0, "disagree": 3}, "on_each_pair's_order": {"agree": 2, "disagree": 0, "too_close_to_tell": 1}, "mean_difference": 2.32, "mean_absolute_difference_as_percent_of_the_mean_size": 265.0, "mean_absolute_difference_in_changes_between_members_as_percent_of_their_mean_size": 59.8}}}, {"quantity": "the adsorption energy, in eV", "methods_and_checks": ["A model of a step in thermal atomic layer etching. Materials and reagents are varied systematically, so this pair needn't be a known or workable etch. A star marks what is bound to the surface. Each gas is the one written molecule, though some would condense or form dimers, as those of Al and Ga do strongly. Plane-wave PAW DFT on slabs in the DFT code, with no zero-point terms. A learned potential proposed the structures, r²SCAN+rVV10 converged them, and any other method is a single point on those. This sort missed our check against the temperatures at which chlorosilanes begin to exchange Cl for F on fluoride powders, which tests only an order. Over 14 cases, the path's highest point over the free reagent in r²SCAN+rVV10 put 16 of 22 like pairs (73%) in the measured order, where the mark was 75% and chance gives 50%. No other reagent or sort of surface was tested. Si(CH₃)₄, which doesn't react, lay above SiCl₄ on 5 of the 5 fluorides that have both values, where the mark was 5 of 6. No single step's measured barrier was found. RPBE has no dispersion term, so can put a state that dispersion binds, as it does a large adsorbed molecule, far too high. The methods' agreement is therefore also counted without it. A search with twice the effort and another seed led DFT to a highest saddle or a product over 0.1 eV lower in 8 of 28 repeated cases (by up to 1.19 eV), and to another sort of outcome in 3. On bare oxides alone, it found a lower one in 4 of 7. "], "members": [{"member": "Al", "note": "F* + Al(NMe₂)₃ → NMe₂* + AlF(NMe₂)₂. NMe₂ is dimethylamide. The gas is bound as an adduct, by its Al to the surface's F. It's on the prepared surface, which can rebuild to a lower form. The gap all but closes on the way. HSE06-D3(BJ) is less sure here. Its own record lists a doubt.", "r²SCAN+rVV10": -2.54, "HSE06-D3(BJ)": -2.15, "rev-vdW-DF2": -2.36, "RPBE": -0.85}, {"member": "B", "note": "F* + B(NMe₂)₃ → NMe₂* + BF(NMe₂)₂. NMe₂ is dimethylamide. It's on the prepared surface, which can rebuild to a lower form. The gap all but closes on the way. HSE06-D3(BJ) is less sure here. Its own record lists a doubt.", "r²SCAN+rVV10": -0.94, "HSE06-D3(BJ)": -0.63, "rev-vdW-DF2": -0.92, "RPBE": 0.25}, {"member": "Ga", "note": "F* + Ga(NMe₂)₃ → NMe₂* + GaF(NMe₂)₂. NMe₂ is dimethylamide. The gas is bound as an adduct, by its Ga to the surface's F. It's on the prepared surface, which can rebuild to a lower form. The gap all but closes on the way. Its own record lists a doubt.", "r²SCAN+rVV10": -2.48, "HSE06-D3(BJ)": -2.15, "rev-vdW-DF2": -1.96, "RPBE": 0.26}], "agreement": {"margin": 0.03, "all methods but RPBE": {"on_each_member's_sign": {"agree": 3, "disagree": 0}, "on_each_pair's_order": {"agree": 2, "disagree": 0, "too_close_to_tell": 1}}, "all methods": {"on_each_member's_sign": {"agree": 1, "disagree": 2}, "on_each_pair's_order": {"agree": 1, "disagree": 0, "too_close_to_tell": 2}}, "HSE06-D3(BJ) against r²SCAN+rVV10": {"on_each_member's_sign": {"agree": 3, "disagree": 0}, "on_each_pair's_order": {"agree": 2, "disagree": 0, "too_close_to_tell": 1}, "mean_difference": 0.343, "mean_absolute_difference_as_percent_of_the_mean_size": 17.3, "mean_absolute_difference_in_changes_between_members_as_percent_of_their_mean_size": 5.0}, "rev-vdW-DF2 against r²SCAN+rVV10": {"on_each_member's_sign": {"agree": 3, "disagree": 0}, "on_each_pair's_order": {"agree": 3, "disagree": 0}, "mean_difference": 0.24, "mean_absolute_difference_as_percent_of_the_mean_size": 12.1, "mean_absolute_difference_in_changes_between_members_as_percent_of_their_mean_size": 31.3}, "RPBE against r²SCAN+rVV10": {"on_each_member's_sign": {"agree": 1, "disagree": 2}, "on_each_pair's_order": {"agree": 2, "disagree": 0, "too_close_to_tell": 1}, "mean_difference": 1.87, "mean_absolute_difference_as_percent_of_the_mean_size": 94.3, "mean_absolute_difference_in_changes_between_members_as_percent_of_their_mean_size": 96.9}}}, {"quantity": "the reaction energy, in eV", "methods_and_checks": ["A model of a step in thermal atomic layer etching. Materials and reagents are varied systematically, so this pair needn't be a known or workable etch. A star marks what is bound to the surface. Each gas is the one written molecule, though some would condense or form dimers, as those of Al and Ga do strongly. Plane-wave PAW DFT on slabs in the DFT code, with no zero-point terms. A learned potential proposed the structures, r²SCAN+rVV10 converged them, and any other method is a single point on those. This sort missed our check against the temperatures at which chlorosilanes begin to exchange Cl for F on fluoride powders, which tests only an order. Over 14 cases, the path's highest point over the free reagent in r²SCAN+rVV10 put 16 of 22 like pairs (73%) in the measured order, where the mark was 75% and chance gives 50%. No other reagent or sort of surface was tested. Si(CH₃)₄, which doesn't react, lay above SiCl₄ on 5 of the 5 fluorides that have both values, where the mark was 5 of 6. No single step's measured barrier was found. RPBE has no dispersion term, so can put a state that dispersion binds, as it does a large adsorbed molecule, far too high. The methods' agreement is therefore also counted without it. A search with twice the effort and another seed led DFT to a highest saddle or a product over 0.1 eV lower in 8 of 28 repeated cases (by up to 1.19 eV), and to another sort of outcome in 3. On bare oxides alone, it found a lower one in 4 of 7. "], "members": [{"member": "Al", "note": "F* + Al(NMe₂)₃ → NMe₂* + AlF(NMe₂)₂. NMe₂ is dimethylamide. It's on the prepared surface, which can rebuild to a lower form. The gap all but closes on the way. The surface after is in the lowest form that was found with the ligand on that atom, and not the path's own. In that form, 1 of the surface's own O has changed site. That state's energy includes this, on which the methods can differ much. r²SCAN+rVV10 chose that product, and in RPBE the path's own is lower. Its own record lists a doubt.", "r²SCAN+rVV10": -1.22, "rev-vdW-DF2": -1.12, "RPBE": -0.46, "HSE06-D3(BJ)": -1.05, "ωB97M-V": -1.24}, {"member": "B", "note": "F* + B(NMe₂)₃ → NMe₂* + BF(NMe₂)₂. NMe₂ is dimethylamide. It's on the prepared surface, which can rebuild to a lower form. The gap all but closes on the way. The surface after is in the lowest form that was found with the ligand on that atom, and not the path's own. In that form, 1 of the surface's own O has changed site. That state's energy includes this, on which the methods can differ much. Its own record lists a doubt.", "r²SCAN+rVV10": -0.77, "rev-vdW-DF2": -0.63, "RPBE": -0.06, "HSE06-D3(BJ)": -0.61, "ωB97M-V": -0.79}, {"member": "Ga", "note": "F* + Ga(NMe₂)₃ → NMe₂* + GaF(NMe₂)₂. NMe₂ is dimethylamide. It's on the prepared surface, which can rebuild to a lower form. The gap all but closes on the way. The surface after is in the lowest form that was found with the ligand on that atom, and not the path's own. In that form, 1 of the surface's own O has changed site. That state's energy includes this, on which the methods can differ much. r²SCAN+rVV10 chose that product, and in rev-vdW-DF2, RPBE and HSE06-D3(BJ) the path's own is lower. Its own record lists a doubt.", "r²SCAN+rVV10": -0.8, "rev-vdW-DF2": -0.71, "RPBE": -0.08, "HSE06-D3(BJ)": -0.63, "ωB97M-V": -0.81}], "agreement": {"margin": 0.03, "all methods but RPBE": {"on_each_member's_sign": {"agree": 3, "disagree": 0}, "on_each_pair's_order": {"agree": 2, "disagree": 0, "too_close_to_tell": 1}}, "all methods": {"on_each_member's_sign": {"agree": 3, "disagree": 0}, "on_each_pair's_order": {"agree": 2, "disagree": 0, "too_close_to_tell": 1}}, "rev-vdW-DF2 against r²SCAN+rVV10": {"on_each_member's_sign": {"agree": 3, "disagree": 0}, "on_each_pair's_order": {"agree": 2, "disagree": 0, "too_close_to_tell": 1}, "mean_difference": 0.11, "mean_absolute_difference_as_percent_of_the_mean_size": 11.8, "mean_absolute_difference_in_changes_between_members_as_percent_of_their_mean_size": 11.1}, "HSE06-D3(BJ) against r²SCAN+rVV10": {"on_each_member's_sign": {"agree": 3, "disagree": 0}, "on_each_pair's_order": {"agree": 2, "disagree": 0, "too_close_to_tell": 1}, "mean_difference": 0.167, "mean_absolute_difference_as_percent_of_the_mean_size": 17.9, "mean_absolute_difference_in_changes_between_members_as_percent_of_their_mean_size": 2.2}, "ωB97M-V against r²SCAN+rVV10": {"on_each_member's_sign": {"agree": 3, "disagree": 0}, "on_each_pair's_order": {"agree": 2, "disagree": 0, "too_close_to_tell": 1}, "mean_difference": -0.0167, "mean_absolute_difference_as_percent_of_the_mean_size": 1.8, "mean_absolute_difference_in_changes_between_members_as_percent_of_their_mean_size": 2.2}, "RPBE against r²SCAN+rVV10": {"on_each_member's_sign": {"agree": 3, "disagree": 0}, "on_each_pair's_order": {"agree": 2, "disagree": 0, "too_close_to_tell": 1}, "mean_difference": 0.73, "mean_absolute_difference_as_percent_of_the_mean_size": 78.5, "mean_absolute_difference_in_changes_between_members_as_percent_of_their_mean_size": 11.1}}}]}